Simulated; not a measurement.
{"formula": "CsK2NpO5", "space_group": "Immm", "property": "band gap", "method": {"name": "HSE06, without phonons or spin–orbit coupling, but for the values that name the coupling", "program": "dft", "known_error": "In our three tests on gaps that end in an empty f level, HSE06 without spin–orbit coupling lay 0 to 1.1 eV above the measured optical gap."}, "notes": ["The change that spin–orbit coupling makes to the gap is from HSE06 made self-consistent with it.", "Coordinates of k are in the reciprocal axes of the conventional cell."], "structure": {"cell": {"a": 4.376, "b": 6.553, "c": 12.072}, "sites": [["Cs", "2a", 0, 0, 0], ["K", "4j", 0.5, 0, 0.273], ["Np", "2c", 0.5, 0.5, 0], ["O", "2d", 0.5, 0, 0.5], ["O", "8l", 0, 0.2065, 0.3843]], "relaxed_in": "r²SCAN", "starting_structure": "a calculated one from the Alexandria database"}, "values": {"band_gap_eV": 3.1, "gap_type": "indirect", "valence_top_at": "Γ", "conduction_bottom_at": "zone-boundary point k = (0.5, 0, 0.5)", "least_direct_gap_eV": 3.15, "least_direct_gap_at": "Γ", "band_gap_with_spin_orbit_eV": 2.57, "least_direct_gap_with_spin_orbit_eV": 2.73}, "ground_state": {"method": "r²SCAN", "program": "dft", "energy_above_hull_meV_per_atom": 0, "band_gap_eV": 1.35, "band_gap_with_spin_orbit_eV": 0.95, "magnetic_order": "none"}, "run_times": {"this_property": ["HSE06 single point with band energies, 2 runs (9 atoms): 21 s (32 k-points, bands at 1 k-point) and 54 s (96 k-points, bands at 2 k-points) on 16 vCPUs (Intel Xeon).", "HSE06+SOC single point with band energies (9 atoms, 32 k-points, bands at 1 k-point): 2.0 min on 16 vCPUs (Intel Xeon).", "Together these used 52 vCPU-minutes."]}}